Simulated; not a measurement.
{"material": "amorphous Ga₀.₈Si₀.₂O₀.₉₇N₀.₄₂ on 4H-SiC", "family": "amorphous insulators on GaN and silicon carbide", "design": {"channel": "4H-SiC", "host": "Ga", "guest": "Si", "share": 0.2, "nitrogen": 0.3}, "what": "band alignment of amorphous Ga₀.₈Si₀.₂O₀.₉₇N₀.₄₂ on 4H-SiC(0001)", "method": "The line-up is the mean of 10 stacks in r²SCAN, and the insulator's edges are the median of 6 vibrating cells in dielectric-dependent PBE0. All were quenched with the learned potential PET-MAD. The channel's edges are HSE06's, with spin–orbit coupling. The code is our DFT code, but for the channel's lattice and spin–orbit shift and the permittivity, which are VASP's. The interfaces are abrupt, with no interlayer. A stack has a gap if r²SCAN gives it over 0.3 eV at its one k-point. The others are averaged in, and the barriers are unsound if they are the majority. The optical permittivity is from r²SCAN in VASP.", "check_against_measurements": {"summary": "Barriers for holes were compared with 18 photoemission values from three groups, mostly of simple oxides on GaN. A change of insulator within one group's values was 0.63 eV off, against 1.03 eV for predicting no change, but among the metal oxides alone it was hardly better than predicting no change. Barriers for electrons failed the same check (1.6 eV off, no better than no change), and oxynitrides, the interface's own dipole and the other properties are unchecked.", "properties": {"barrier for holes": {"bar": "missed, with an error in a change of 0.63 eV, where 0.5 was allowed and predicting no change gives 1.03", "least_change_taken_as_resolved": "0.65 eV"}}, "failed": {"barrier for electrons": "an error in a change of 1.63 eV, against a bar of 0.50 and 1.60 for predicting no change"}}, "known_limit": "Against 12 measured cases on GaN and SiC, ten of this method's conduction edges were within about 0.8 eV, as often high as low. MgO's was about 3 eV too low, and that of an oxide of Al and Ti 1.5 eV too high. So a change in the barrier for electrons between insulators was no better than predicting none.", "caveats": ["By our own rule, a cell is partly crystallised if its cations' strongest Bragg peak is over half a perfect crystal's. Glassy ones have 0.15 to 0.4 of it, and some lie between.", "The hybrid's gaps of these glasses can miss those of real films by about 2 eV either way. Silica's is 9.9 eV against a measured 8.9 (Afanas'ev and Stesmans, 2000), and MgO's barriers on GaN are 2.3 eV for holes and 0.1 for electrons, against a measured 1.2 and 2.8 (Supardan and colleagues, 2019)."], "percent_of_stacks_with_a_gap": 90.0, "channel_gap_ev": 3.137, "values": {"electron_barrier_ev": -0.561, "hole_barrier_ev": 1.429, "insulator_gap_ev": 4.004, "density_g_cm3": 4.28, "optical_permittivity": 3.528}, "standard_errors_of_sampling": {"electron_barrier_ev": 0.141, "hole_barrier_ev": 0.142, "insulator_gap_ev": 0.115, "density_g_cm3": 0.058, "optical_permittivity": 0.056}, "partly_crystallised_but_counted_with_the_rest": {"stacks": "0 of 10", "cells_of_the_glass": "0 of 6"}, "definitions": "The barrier for holes is the channel's valence edge less the insulator's, and that for electrons is the insulator's conduction edge less the channel's. By our own rule, the glass's valence edge passes over one filled level for every 20 anions, which in oxides usually puts it 0.2 to 0.7 eV under the highest, and with nitrogen can put it further. Its conduction edge passes over up to as many empty levels that are spread over fewer than ten atoms.", "run_times": ["r²SCAN and HSE06 on the channel's crystal in our DFT code (8 atoms): 8 s on 16 vCPUs (Intel Xeon).", "melt, quench and vibrations of the glass with PET-MAD, 6 runs (127 atoms): 2,746 to 3,170 s each on 4 vCPUs (AMD EPYC).", "r²SCAN relaxation of the glass in our DFT code, 6 runs (127 atoms): 212 to 664 s each on 16 vCPUs (Intel Xeon).", "levels of the glass in our DFT code, once with HSE06 and twice with dielectric-dependent PBE0, 6 runs (127 atoms): 625 to 911 s each on 16 vCPUs (Intel Xeon).", "melt and quench of the insulator on the channel with PET-MAD, 10 runs (298 atoms): 1,066 to 2,750 s each on 16 vCPUs (AMD EPYC, Intel Xeon).", "r²SCAN relaxation of the stack in our DFT code, 10 runs (394 atoms): 222 to 435 s each on 16 vCPUs (Intel Xeon)."]}